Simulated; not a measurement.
{"formula": "SnIr2S5", "space_group": "P2/m", "property": "band gap under pressure", "method": {"name": "r²SCAN+rVV10, from cells of slightly less and more volume with the shape and atoms relaxed, at 0 K", "program": "dft", "known_error": "In our tests of r²SCAN on nine mostly stiff crystals without moments, the gap's dE/d ln V was on average 1.0 eV from the measured one and its dE/dP 7 meV per GPa, though a soft crystal's error per GPa can be many times that."}, "notes": ["Its molecules, chains or layers are only weakly bound to one another, so the modulus, and any slope per GPa, is rough.", "The slopes leave out spin–orbit coupling, which can change them.", "The remaining notes are on the crystal's structure and ground state.", "The gap in r²SCAN+rVV10 is typically 20 to 30% too narrow, by our tests."], "values": {"gap_slope_with_pressure_meV_per_GPa": -34.5, "gap_slope_with_log_volume_eV": 1.37, "least_direct_gap_slope_with_log_volume_eV": 1.75, "hydrostatic_bulk_modulus_GPa": 39.6}, "structure": {"cell": {"a": 7.27, "b": 3.59, "c": 12.171, "beta": 102.78}, "sites": [["Sn", "2m", 0.1696, 0, 0.3439], ["Ir", "2m", 0.2499, 0, 0.1441], ["Ir", "2n", 0.2559, 0.5, 0.8526], ["S", "2m", 0.1842, 0, 0.7189], ["S", "2m", 0.3424, 0, 0.9737], ["S", "2n", 0.0427, 0.5, 0.0992], ["S", "2n", 0.245, 0.5, 0.4757], ["S", "2n", 0.4618, 0.5, 0.2154]], "relaxed_in": "r²SCAN+rVV10", "starting_structure": "a guess, made by putting other elements into another crystal's structure, and relaxing or resizing it with learned potentials"}, "ground_state": {"method": "r²SCAN+rVV10", "program": "dft", "energy_above_hull_meV_per_atom": 0, "band_gap_eV": 1.2, "band_gap_with_spin_orbit_eV": 1.21, "magnetic_order": "none"}, "notes_on_the_results": {"notes": ["With 2% less and more volume (steps of 0.02 in ln V), and the shape and atoms relaxed, the pressure changes by +0.97 and −0.62 GPa, which is a bulk modulus of 39.6 GPa. Each 1% of volume changes a by 0.11%, b by 0.07% and c by 0.78%, and the angles too.", "The r²SCAN+rVV10 gap changes by −28 meV when squeezed and by +27 meV when stretched, so dE/d ln V is 1.37 eV and dE/dP is −34.5 meV per GPa.", "The least direct gap changes by −36 meV when squeezed and by +34 meV when stretched, so its dE/d ln V is 1.75 eV and its dE/dP is −44.2 meV per GPa."]}, "run_times": {"this_property": ["r²SCAN+rVV10 relaxation in a fixed cell, 9 runs (16 atoms, 120 k-points): from 20 s (4 steps) to 39 s (5 steps) on 16 vCPUs (AMD EPYC), summing to 4.5 min.", "r²SCAN+rVV10 single point with band energies, 3 runs (16 atoms, 36 k-points): from 9 s (bands at 40 k-points) to 11 s (bands at 46 k-points) on 16 vCPUs (AMD EPYC), summing to 30 s.", "Together these used 79 vCPU-minutes."]}}